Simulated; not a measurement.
{"formula": "Co", "space_group": "P6_3/mmc", "property": "sound speeds, the Debye temperature, and rough estimates of the thermal conductivity", "method": {"name": "Christoffel's equation for sound, starting from the crystal as relaxed in revPBE", "program": "dft", "run_in": "revPBE", "by_quantity": ["Debye temperature, longitudinal speed of sound, transverse speed of sound: revPBE, from the elastic constants"], "in_general": "The elastic constants, from strained cells in the ground state's own method, give the speeds and the Debye temperature. Cahill's model gives the conductivity of a glass, and Slack's formula a rough one for the crystal, with no scattering calculated and the anharmonicity guessed from Poisson's ratio. In our test on 51 measured crystals, with r²SCAN's elastic constants, Slack's was typically off by a factor of 2.6, either way. The ground state's own program gives the stresses. Our own scripts fit the elastic constants to them, and apply the published formulas."}, "values": {"longitudinal_sound_speed_of_a_polycrystal_in_km/s": 6.12, "shear_sound_speed_of_a_polycrystal_in_km/s": 3.33, "Debye_mean_of_the_sound_speeds_in_km/s": 3.71, "highest_sound_speed_in_any_direction_in_km/s": 6.6, "lowest_sound_speed_in_any_direction_in_km/s": 3.17, "acoustic_impedance_of_a_polycrystal_in_MRayl": 54.0, "Debye_temperature_from_the_elastic_constants_in_K": 495, "least_lattice_thermal_conductivity_at_300_K_by_Cahill's_model_in_W/(m_K)": 1.2, "lattice_thermal_conductivity_at_300_K_by_Slack's_formula_in_W/(m_K)": null}, "structure": {"cell": {"a": 2.511, "c": 4.061}, "sites": [["Co", "2c", "1/3", "2/3", 0.25]], "relaxed_in": "revPBE", "starting_structure": "a measured one from the Crystallography Open Database"}, "notes_on_the_results": {"notes": ["Sound, from the elastic constants by the DFT code's revPBE: in a polycrystal 6.12 km/s lengthwise and 3.33 in shear, from a bulk modulus of 200 GPa, a shear modulus of 98.1 GPa and a density of 8.83 g/cm³. Its acoustic impedance is 54.0 MRayl.", "The three waves' speeds in km/s are 6.19, 3.19 and 3.17 along a; 6.60, 3.19 and 3.19 along c. Over all directions they range from 3.17 to 6.60.", "Debye temperature: 495 K, from a mean speed of 3.71 km/s, which is over the single crystal's directions and weights the slowest waves most.", "Cahill's model gives 1.20 W/(m K) at 300 K for the conductivity that its lattice would have as a glass, which is roughly the least that it could have.", "In revPBE it is a metal, whose electrons carry and scatter heat, so Slack's estimate is left out."]}, "run_times": {"this_calculation": ["revPBE relaxation in a fixed cell for the elastic constants, 5 runs (2 atoms, 20,480 k-points, spin-polarised): from 8 s (1 step) to 63 s (3 steps) on 16 vCPUs, summing to 2.4 min."]}}